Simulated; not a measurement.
{"material": "amorphous As₁₈S₈₂", "nominal_atomic_percent": {"As": 18.0, "S": 82.0}, "how_its_cells_were_made": "A learned potential (a NEP) cooled 6 melts of about 100 atoms (starting temperature 1200 K) at 0.7 K/ps, under 0.3 GPa, and another, PET-MAD, annealed them. VASP, in r²SCAN+rVV10 without spin, then relaxed each glass's atoms and volume at 0 K. The melts were cooled under a load, which was chosen to bring six trial glasses near their measured densities. So fast a quench leaves more disorder than a real glass has, and the composition may really crystallise or unmix.", "cell": "Number 2 of 6. One cell's values scatter about the glass's.", "atoms_in_the_cell": {"As": 18, "S": 82}, "structure": {"method": "A learned potential's quench, last relaxed in r²SCAN+rVV10 by our DFT code.", "cubic_cell_side_angstrom": 14.085, "positions_angstrom": {"As": [[13.96, 0.3, 2.6], [7.39, 2.49, 5.76], [10.38, 6.84, 7.13], [2.46, 12.73, 8.35], [9.67, 12.82, 6.39], [4.29, 0.89, 0.78], [8.92, 4.36, 3.69], [4.96, 5.66, 9.97], [12.07, 4.01, 7.77], [0.63, 11.26, 1.1], [3.45, 11.54, 3.18], [13.83, 1.93, 12.87], [4.23, 8.72, 8.39], [12.36, 5.79, 4.59], [0.44, 4.43, 10.35], [11.15, 10.83, 0.99], [4.65, 0.63, 7.45], [12.77, 10.84, 10.14]], "S": [[3.19, 7.47, 12.71], [13.31, 11.68, 8.07], [13.76, 2.23, 10.68], [5.5, 7.25, 3.94], [13.07, 9.71, 0.95], [2.57, 5.71, 4.33], [11.82, 1.3, 2.76], [7.75, 0.26, 1.13], [9.55, 0.54, 7.78], [1.28, 10.52, 13.09], [7.25, 4.69, 5.17], [6.41, 4.9, 11.56], [8.28, 11.56, 7.68], [12.31, 2.09, 6.57], [6.46, 5.14, 8.36], [2.03, 8.77, 9.05], [5.08, 10.24, 9.86], [0.26, 13.39, 8.47], [12.92, 7.06, 13.01], [7.74, 12.78, 11.93], [10.81, 7.43, 4.99], [12.82, 12.91, 12.66], [9.28, 6.87, 0.32], [13.46, 13.3, 4.56], [5.36, 1.88, 4.86], [3.09, 13.52, 6.29], [2.12, 13.56, 11.91], [4.01, 10.1, 6.56], [6.05, 0.43, 2.24], [10.38, 8.41, 10.39], [12.94, 11.4, 3.96], [8.92, 4.85, 0.41], [5.55, 1.41, 11.74], [1.98, 0.84, 13.39], [7.67, 11.46, 13.42], [11.04, 9.79, 9.07], [1.17, 6.24, 2.91], [11.62, 12.97, 0.21], [1.86, 10.01, 2.49], [4.96, 11.23, 1.48], [1.26, 8.58, 7.16], [6.35, 9.98, 2.28], [8.86, 2.12, 4.09], [7.71, 6.75, 8.9], [2.83, 11.77, 12.67], [3.85, 3.66, 9.76], [10.89, 7.25, 1.56], [11.02, 11.41, 3.24], [2.64, 2.33, 3.56], [10.03, 4.59, 6.93], [8.33, 12.42, 1.16], [4.4, 2.7, 6.51], [3.63, 7.42, 4.8], [11.72, 5.79, 11.78], [11.66, 12.65, 10.95], [3.46, 2.8, 1.74], [0.61, 2.3, 3.44], [11.58, 2.25, 13.63], [13.36, 5.49, 6.64], [2.64, 13.39, 2.27], [5.62, 8.04, 2.06], [1.94, 10.34, 6.36], [7.22, 10.62, 6.2], [3.26, 0.57, 9.25], [8.22, 7.61, 7.12], [4.15, 5.9, 13.84], [11.57, 0.85, 8.03], [6.05, 6.03, 13.27], [11.9, 2.85, 1.45], [5.67, 2.3, 13.61], [5.71, 13.49, 11.84], [13.84, 7.36, 3.89], [7.53, 4.53, 1.88], [8.14, 13.17, 4.69], [6.39, 12.32, 5.39], [11.76, 6.77, 10.05], [2.13, 4.25, 8.81], [5.83, 8.99, 11.32], [4.48, 9.02, 12.9], [12.48, 6.22, 0.71], [1.81, 4.41, 12.14], [0.46, 3.99, 13.59]]}}, "density": {"method": "The volume that VASP's r²SCAN+rVV10 gave after the learned potential's quench.", "known_error": "It was about 4% under the measured density in 32 chalcogenide glasses and films.", "g_per_cm3": 2.36}, "thermal_conductivity": {"method": "Calculated by the harmonic theory of Allen and Feldman, in r²SCAN+rVV10 without spin, by our plane-wave PAW DFT code. That relaxed the cell's atoms again at its volume, to 0.003 eV/Å, and found its force constants by perturbation theory, at 300 eV and Γ. They were interpolated to 4×4×4 wavevectors, with the long-ranged forces of the Born charges. A mode's diffusivity sums its couplings to the others by the heat flux, and we gave that sum's delta function a Gaussian's standard deviation of 0.6 meV, which is four spacings of the lower half of the modes. The modes have Bose–Einstein statistics, and the structure is frozen at every temperature. Anharmonicity, the long free paths of sound waves, any electrons' heat and a film's interfaces are left out.", "known_error": "It usually reads low, and it failed its check on changes. For about 35 chalcogenide glasses and films at room temperature, it gave a median of about 0.75 of the measured value, and 0.6 to 1.15 for eight in ten. Most bulk selenides read about 0.7, as did Ge₂Sb₂Te₅, the best-measured film, while one laboratory's films and two Te-rich glasses mostly read high. It followed the changes among bulk Ge–Ga–Se glasses, but among like tellurides it did worse than assuming none. Other temperatures are unchecked, and many such glasses soften or crystallise below 600 K.", "cautions": ["Some of these results are doubtful; see the notes after them."], "at_300_k_w_per_m_k": 0.149, "along_x_y_and_z_at_300_k_w_per_m_k": [0.162, 0.149, 0.135], "by_temperature_w_per_m_k": {"100 K": 0.132, "150 K": 0.141, "200 K": 0.145, "250 K": 0.147, "300 K": 0.149, "400 K": 0.15, "500 K": 0.151, "600 K": 0.151}, "notes_on_the_results": {"cautions": ["In this cell, some interpolated modes away from Γ are imaginary, and are left out."]}}, "dielectric_response": {"method": "Perturbation theory in r²SCAN+rVV10 by our DFT code, on one shifted k-point, with the ions' part from the harmonic modes at Γ. One soft mode can dominate that part in a cell.", "known_error": "These weren't checked against measurements, and defect levels in a quenched cell's gap can inflate them. In 99 chalcogenide cells the electronic constant was a median 6% above that of a method in VASP, and the static one 9%.", "electronic_dielectric_constant": 5.35, "static_dielectric_constant": 7.31, "mean_born_charges_e": {"As": 1.58, "S": -0.35}}, "run_times": ["r²SCAN+rVV10 relaxation, perturbation theory with a field and Allen–Feldman sums in our DFT code (100 atoms): 516 s on 16 vCPUs (AMD EPYC)."]}